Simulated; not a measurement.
{"formula": "Ti5WCo4", "space_group": "P4/mmm", "property": "magnetic moments under pressure", "method": {"name": "r²SCAN, from cells of slightly less and more volume with the shape and atoms relaxed, at 0 K", "program": "dft", "known_error": "In our tests of r²SCAN on three strongly magnetic metals, the net moment's fall with pressure was within 12% of the measured one in two of them, but three times too small in YFe₂, and in 29 crystals whose d ln m/d ln V was 1 or more, another meta-GGA found no magnetic order in half, and typically differed by a factor of two in the rest."}, "notes": ["The values leave out spin–orbit coupling.", "The remaining notes are on the crystal's structure and ground state.", "r²SCAN puts the magnetic metals Cr, Fe and Co too low in energy beside many of their compounds, so one that has been made can seem unstable, most of all where that element is among its competing phases.", "r²SCAN can give a metal moments that are too large, or that the real one lacks, and can choose the wrong order."], "caution": "The crystal's structure or ground state is in some doubt; see the notes after the results.", "structure": {"cell": {"a": 3.023, "c": 15.213}, "sites": [["Ti", "1a", 0, 0, 0], ["Ti", "2g", 0, 0, 0.1952], ["Ti", "2g", 0, 0, 0.3921], ["W", "1d", 0.5, 0.5, 0.5], ["Co", "2h", 0.5, 0.5, 0.0973], ["Co", "2h", 0.5, 0.5, 0.2906]], "relaxed_in": "r²SCAN", "starting_structure": "a calculated one from the Alexandria database"}, "values": {"log_moment_slope_with_log_volume": 2.07, "hydrostatic_bulk_modulus_GPa": 166}, "ground_state": {"method": "r²SCAN", "program": "dft", "energy_above_hull_meV_per_atom": 39, "magnetic_order": "ferromagnetic", "kind_of_order_is_decided_in_this_method": false}, "notes_on_the_results": {"notes": ["With 2% less and more volume (steps of 0.02 in ln V), and the shape and atoms relaxed, in the same magnetic order, the pressure changes by +3.45 and −3.17 GPa, which is a bulk modulus of 166 GPa. Each 1% of volume changes a by 0.32% and c by 0.36%.", "The integral of the spin density's size, which is 0.81 μB per atom, changes by −4.13% when squeezed and by +4.13% when stretched, so d ln m/d ln V is 2.07. The net moment changes by −0.004 and 0.000 μB per formula unit.", "The remaining notes are on the crystal's structure and ground state.", "The magnetic order is undecided, since the lowest states are too close to rank with confidence."]}, "run_times": {"this_property": ["r²SCAN relaxation in a fixed cell, 7 runs (10 atoms, 676 k-points, spin-polarised): from 24 s (3 steps) to 48 s (4 steps) on 16 vCPUs, summing to 4.2 min."]}}